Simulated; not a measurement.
{"formula": "Sc3MgC4", "space_group": "Immm", "property": "plasma frequency and Fermi velocity", "method": {"name": "r²SCAN", "program": "The DFT code and BoltzTraP2 26.3.1", "known_error": "In our tests on 28 metals, its plasma frequencies missed the measured ones by 13% in the median and were mostly too high, most of all in the magnets Fe and FeSn, at 1.7 and 2.6 times the measured."}, "notes": ["BoltzTraP2 interpolated the bands from 903 irreducible k-points. The sums over the Fermi surface are at 300 K, without spin–orbit coupling. The plasma frequency is Drude's, unscreened. All electrons are taken to have one mean free path λ, which isn't calculated. Correlations that make electrons heavier are left out."], "values": {"plasma_frequency_eV": 2.94, "rms_fermi_velocity_1e5_m_per_s": 4.14, "resistivity_times_mean_free_path_1e-16_ohm_m2": 24.7, "lowest_plasma_frequency_eV": 2.25, "highest_plasma_frequency_eV": 3.95, "resistivity_times_mean_free_path_along_best_axis_1e-16_ohm_m2": 14.3, "resistivity_times_mean_free_path_along_worst_axis_1e-16_ohm_m2": 42.1}, "structure": {"cell": {"a": 3.394, "b": 4.606, "c": 12.4}, "sites": [["Sc", "2a", 0, 0, 0], ["Sc", "4j", 0.5, 0, 0.3105], ["Mg", "2c", 0.5, 0.5, 0], ["C", "8l", 0, 0.3463, 0.3682]], "relaxed_in": "r²SCAN", "starting_structure": "a calculated one from the Alexandria database"}, "ground_state": {"method": "r²SCAN", "program": "dft", "energy_above_hull_meV_per_atom": 30, "magnetic_order": "none"}, "notes_on_the_results": {"notes": ["The plasma frequency is 3.95 eV along a, 2.30 along c and 2.25 along b, with a root mean square of 2.94. On their own k-mesh, these sums have 0.23 states per eV and atom at the Fermi level.", "The resistivity times λ is 14.3 × 10⁻¹⁶ Ω m² along a, 36.0 along c and 42.1 along b, with a harmonic mean of 24.7."]}, "run_times": {"this_property": ["r²SCAN single point with band energies (8 atoms, 480 k-points, bands at 149 k-points): 12 s on 4 vCPUs (AMD EPYC).", "r²SCAN single point with band energies, 4 runs (8 atoms, 480 k-points): from 6 s (bands at 320 k-points) to 9 s (bands at 903 k-points) on 16 vCPUs (AMD EPYC), summing to 30 s.", "BoltzTraP2, band interpolation and Boltzmann transport, 3 runs (8 atoms, 4 bands): from 6 s (149 irreducible k-points) to 9 s (903 irreducible k-points) on 4 vCPUs (AMD EPYC), summing to 21 s.", "Together these used 10 vCPU-minutes."]}}